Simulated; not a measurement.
{"formula": "TaTe3", "space_group": "Cmcm", "property": "electric field gradients and quadrupole couplings", "method": {"name": "r²SCAN+rVV10", "program": "dft", "known_error": "In our tests on 74 crystals, 83 quadrupole couplings of various elements lay typically 10% from the measured ones, and within 25% four times in five, though small ones can be far off."}, "notes": ["The gradients are for atoms at rest. Vzz is the tensor's principal value of largest size. A coupling is the size of eQVzz/h, for the isotope's tabulated quadrupole moment Q (Stone, IAEA, INDC(NDS)-0833, 2021). A site's number counts its element's sites in the structure's order.", "Spin–orbit coupling is left out, which can move the gradients at and beside Ta and Te. In our tests it moved some heavy elements' by next to nothing, and Bi's in Bi₂Se₃ by over half."], "caution": "Some of these results are doubtful; see the notes after them.", "structure": {"cell": {"a": 3.641, "b": 13.544, "c": 8.717}, "sites": [["Ta", "4c", 0, 0.2378, 0.25], ["Te", "4c", 0, 0.5817, 0.25], ["Te", "8f", 0, 0.1491, 0.5663]], "relaxed_in": "r²SCAN+rVV10", "starting_structure": "a calculated one from the Alexandria database"}, "values": {"sites": {"Ta": {"Vzz_1e21_V_per_m2": -3.59, "asymmetry": 0.18, "Vzz_axis": "along b", "isotope": "181Ta", "quadrupole_coupling_size_MHz": 275, "highest_NQR_line_MHz": 58.8}, "Te1": {"Vzz_1e21_V_per_m2": -17.4, "asymmetry": 0.09}, "Te2": {"Vzz_1e21_V_per_m2": 17.9, "asymmetry": 0.77}}}, "ground_state": {"method": "r²SCAN+rVV10", "program": "dft", "energy_above_hull_meV_per_atom": 15, "magnetic_order": "none"}, "notes_on_the_results": {"notes": ["By Löwdin's projections, Ta's d orbitals hold 4.08 electrons, and dxy + dx²−y² − (dxz + dyz)/2 − dz² is +0.08, with z along the axis of Vzz. These counts move charge from anions to cations, so they compare only between sites with like neighbours, and to about 0.03 electron. A positive imbalance makes Vzz more positive, but uneven p orbitals, which aren't counted, often outweigh it.", "At Te1 and Te2, a coarser mesh of k-points may change the gradient by up to a quarter, or by 0.04 × 10²¹ V/m² where it is small.", "The remaining notes are on the crystal's structure and ground state.", "Another structure of this formula, one built by analogy with a form of TaSe₃, in space group P2_1/m, lies 13 meV per atom below the crystal."]}, "run_times": {"this_property": ["r²SCAN+rVV10 single point with electric field gradients, 2 runs (8 atoms): 15 s (864 k-points) and 18 s (1,800 k-points) on 16 vCPUs (AMD EPYC).", "r²SCAN+rVV10 single point (8 atoms, 450 k-points): 11 s on 16 vCPUs (AMD EPYC).", "Together these used 12 vCPU-minutes."]}}